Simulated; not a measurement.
{"formula": "Cu(PF6)F", "space_group": "Imma", "property": "refractive index and optical absorption", "method": {"name": "r²SCAN by independent particles, moved to HSE06's gap, without excitons, local fields, phonons or spin–orbit coupling", "program": "dft", "known_error": "We have no test on magnets, and in our tests on 54 other crystals with direct gaps over 1.2 eV, it missed the refractive index measured below the gap by 3% on average."}, "notes": ["The onsets share the error of HSE06's gap. In our tests on 44 magnetic insulators of 3d metals, HSE06 missed the measured gap, mostly an edge of absorption, by 0.7 eV on average, and was usually too wide.", "Coordinates of k are in the reciprocal axes of the conventional cell.", "The remaining notes are on the crystal's structure and ground state.", "r²SCAN can choose the wrong magnetic order, or give one to a crystal that really has none."], "caution": "Some of these results are doubtful; see the notes after them.", "values": {"refractive_index_at_long_wavelengths": 1.38, "electronic_permittivity": 1.9, "refractive_index_at_589_nm": 1.39, "refractive_index_at_589_nm_by_polarisation": {"along a": 1.42, "along b": 1.36, "along c": 1.37}, "birefringence_at_long_wavelengths": 0.056, "birefringence_at_589_nm": 0.061, "abbe_number": 83, "onset_of_direct_absorption_at_1_per_μm_eV": 5.83, "onset_above_band_gap_eV": 0.76, "onset_of_direct_absorption_at_10_per_μm_eV": 6.44, "direct_absorption_at_589_nm_per_μm": 0, "efficiency_of_an_ideal_solar_cell_0.5_μm_thick_by_direct_absorption_percent": 0.0}, "structure": {"cell": {"a": 6.822, "b": 10.379, "c": 6.583}, "sites": [["Cu", "4c", 0.25, 0.25, 0.25], ["P", "4a", 0, 0, 0], ["F", "4e", 0, 0.25, 0.3534], ["F", "8h", 0, -0.0212, 0.2372], ["F", "16j", 0.1704, 0.1106, 1.0235]], "relaxed_in": "r²SCAN", "starting_structure": "a calculated one from the Open Quantum Materials Database"}, "ground_state": {"method": "r²SCAN", "program": "dft", "energy_above_hull_meV_per_atom": 18, "magnetic_order": "antiferromagnetic"}, "notes_on_the_results": {"notes": ["Every transition is moved up by 3.43 eV, which makes the least direct gap 5.08 eV, as in HSE06. That is also its band gap.", "The transition across r²SCAN's least direct gap, at the zone-boundary point k = (0.5, 0, 0.5), is forbidden or nearly so: its Kane energy 2|p|²/m is under 0.01 eV. No transition at that point up to 3.0 eV higher has a mean Kane energy of 1 eV.", "Direct absorption that is under 1 per μm, but can still matter in a thick piece, begins at the least direct gap of 5.08 eV.", "Some polarisation reaches 1 per μm at 5.82 eV, and at 5.94 eV all of them do, a spread of 0.12 eV. By axis, it is first reached at 5.94 eV along a, 5.82 eV along b and 5.85 eV along c.", "Up to 12 eV, the mean ε₂, smoothed by 0.1 eV, has peaks of 1.1 at 6.6 eV, 0.36 at 7.2 eV, 0.34 at 8.2 eV and 0.40 at 9.6 eV.", "The shift exceeds the gap that it corrects, so the strength of the absorption near the edge is uncertain. Where that absorption is strong, the index is uncertain too, even at long wavelengths. In a magnet one shift for all transitions is crude, and those within an ion's own shell, which colour many such crystals, are missing.", "The remaining notes are on the crystal's structure and ground state.", "The crystal's relaxation moved far from the starting structure.", "Without a U, the gap in r²SCAN of a compound with moments on an open d shell can be several times too narrow."]}, "run_times": {"this_property": ["HSE06 single point with band energies (18 atoms, 32 k-points, bands at 2 k-points, spin-polarised): 37 s on 16 vCPUs (AMD EPYC).", "r²SCAN single point with independent-particle optics (18 atoms, 180 k-points, 90-point k-mesh for the optics, 125 bands, k·p interpolation between the k-points, spin-polarised): 57 s on 16 vCPUs (AMD EPYC).", "r²SCAN single point with independent-particle optics (18 atoms, 180 k-points, 1 k-point for the optics, 26 empty bands, spin-polarised): 39 s on 16 vCPUs (AMD EPYC).", "Together these used 35 vCPU-minutes."]}}